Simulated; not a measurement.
{"formula": "Ti2PtCu", "space_group": "I4/mmm", "property": "optical response and colour of a metal", "method": {"name": "r²SCAN", "program": "dft", "known_error": "In our tests on 21 metals, its reflectance near 633 nm missed the measured one by 4 percentage points in the median, but by 19 to 28 in copper, TiN and AuAl₂, and in an earlier test by 38 in VN."}, "notes": ["The spectrum is that of independent particles, without local fields or spin–orbit coupling. The free electrons' damping isn't calculated, but taken as 0.1 eV. The transitions between bands are smeared by 0.1 eV, and their lifetimes, which would smooth peaks and dips, are left out.", "A reflectance is a flat surface's at normal incidence, and the colour is that of its mirror reflection in daylight. They and ε are means over polarisations. The film is free-standing and has that mean ε, and the sunlight is AM1.5G. The sphere is far smaller than the wavelength, and a value for a range is a mean over photon energy.", "r²SCAN puts the filled d bands of Cu too high, so any transitions from them begin too low, in a true metal by some tenths of an eV. These are the figures of the magnetic order that is given, and can change much with that order. The plasma energy and colour can be far off if the moments are false.", "The lowest plasmon is taken as the first energy at which ε₁ rises through zero with an ε₂ under 2, or under 5 if that zero is sharp. The strongest peak of energy loss can lie far higher. Over 8 eV ε₁ often grazes zero, so the plasmon can be many eV wide, and another zero could have counted. Its energy hasn't been tested against measurement.", "The remaining notes are on the crystal's structure and ground state.", "r²SCAN can give a metal moments that are too large, or that the real one lacks, and can choose the wrong order."], "values": {"unscreened_plasma_energy_of_free_electrons_eV": 5.18, "polarisation_of_plasmon_and_onset": "none, as they are those of the mean ε", "lowest_plasmon_eV": 13.26, "interband_onset_eV": null, "reflectance_percent": {"450 nm": 46, "550 nm": 49, "633 nm": 59, "650 nm": 60}, "permittivity_at_633_nm": {"ε1": -6.0, "ε2": 15}, "interband_ε2": {"0.5 eV": 88, "0.75 eV": 40, "1 eV": 34, "1.25 eV": 27, "1.5 eV": 20, "2 eV": 14, "3 eV": 13, "5 eV": 10}, "plasmonic_quality_−ε1/ε2_at_633_nm": 0.4, "colour_CIELAB": {"L*": 77, "a*": 4, "b*": 4, "C*": 6}, "sunlight_absorbed_by_an_opaque_piece_percent": 37, "daylight_through_a_10_nm_film_percent": 31, "width_of_hyperbolic_range_eV": 0.0, "absorption_of_a_small_sphere_in_water_um2_per_um3": {"400 to 700 nm": 18, "700 to 1350 nm": 5.2}, "mean_interband_ε2_from_800_to_2500_nm": 37}, "structure": {"cell": {"a": 3.922, "c": 7.694}, "sites": [["Ti", "4d", 0, 0.5, 0.25], ["Pt", "2a", 0, 0, 0], ["Cu", "2b", 0, 0, 0.5]], "relaxed_in": "r²SCAN", "starting_structure": "a calculated one from the Alexandria database"}, "ground_state": {"method": "r²SCAN", "program": "dft", "energy_above_hull_meV_per_atom": 74, "magnetic_order": "antiferromagnetic"}, "notes_on_the_results": {"notes": ["The free electrons' plasma energy is 5.18 eV (5.1 across c and 5.3 along c). The mean ε₁ first rises through zero at 2.78 eV, but with an ε₂ of 13 that is too damped to count as a plasmon. The lowest zero that is sharp, or has little loss, is the plasmon at 13.26 eV.", "The mean ε₂ of the transitions between bands is already over 1 at 0.3 eV, the lowest energy that is looked at, so no onset is given. A clear window, in which it stays under 1 just above the plasmon, is looked for only where the plasmon lies under 5 eV.", "The absorption of a small sphere of it in water has no strong, clear peak between 0.5 and 5 eV, but rises to 52 μm² per μm³ by 5 eV. The sphere's plasmon needs ε₁ near −3.5 and a small ε₂.", "From 2.88 eV to 5.11 eV, ε₁ is negative for one polarisation and positive for another, and that is the widest of several such stretches. But to count as hyperbolic it has to be larger in size than ε₂ in both, and no such range is 0.05 eV wide. Within that stretch it comes nearest at 4.48 eV, where ε is −3.9 + 9.7i across c and 5.0 + 11i along c."]}, "run_times": {"this_property": ["r²SCAN single point with independent-particle optics (8 atoms, 1,728 k-points, 131 bands, k·p interpolation between the k-points, spin-polarised): 55 s on 16 vCPUs (AMD EPYC)."]}}